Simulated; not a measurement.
{"formula": "La3Co2In3", "space_group": "C2/m", "property": "optical response and colour of a metal", "method": {"name": "r²SCAN", "program": "dft", "known_error": "In our tests on 21 metals, its reflectance near 633 nm missed the measured one by 4 percentage points in the median, but by 19 to 28 in copper, TiN and AuAl₂, and in an earlier test by 38 in VN."}, "notes": ["The spectrum is that of independent particles, without local fields or spin–orbit coupling. The free electrons' damping isn't calculated, but taken as 0.1 eV. The transitions between bands are smeared by 0.1 eV, and their lifetimes, which would smooth peaks and dips, are left out.", "A reflectance is a flat surface's at normal incidence, and the colour is that of its mirror reflection in daylight. They and ε are means over polarisations. The film is free-standing and has that mean ε, and the sunlight is AM1.5G. The sphere is far smaller than the wavelength, and a value for a range is a mean over photon energy.", "r²SCAN misplaces the f levels of La, so the transitions from or to them are unreliable.", "The lowest plasmon is taken as the first energy at which ε₁ rises through zero with an ε₂ under 2, or under 5 if that zero is sharp. The strongest peak of energy loss can lie far higher. Over 8 eV ε₁ often grazes zero, so the plasmon can be many eV wide, and another zero could have counted. Its energy hasn't been tested against measurement.", "The remaining notes are on the crystal's structure and ground state.", "r²SCAN puts the magnetic metals Cr, Fe and Co too low in energy beside many of their compounds, so one that has been made can seem unstable, most of all where that element is among its competing phases."], "structure": {"cell": {"a": 16.64, "b": 4.766, "c": 4.961, "beta": 97.6}, "sites": [["La", "2a", 0, 0, 0], ["La", "4i", 0.1693, 0, 0.5674], ["Co", "4i", 0.2082, 0, 0.086], ["In", "2d", 0, 0.5, 0.5], ["In", "4i", 0.3586, 0, 0.9566]], "relaxed_in": "r²SCAN", "starting_structure": "a calculated one from the Open Quantum Materials Database"}, "values": {"unscreened_plasma_energy_of_free_electrons_eV": 2.65, "least_unscreened_plasma_energy_over_polarisations_eV": 2.07, "polarisation_of_plasmon_and_onset": "in the direction in which the crystal conducts best", "lowest_plasmon_eV": 12.44, "interband_onset_eV": null, "reflectance_percent": {"450 nm": 53, "550 nm": 53, "633 nm": 53, "650 nm": 53}, "permittivity_at_633_nm": {"ε1": 2.3, "ε2": 22}, "interband_ε2": {"0.5 eV": 57, "0.75 eV": 44, "1 eV": 35, "1.25 eV": 28, "1.5 eV": 22, "2 eV": 22, "3 eV": 14, "5 eV": 7.2}, "colour_CIELAB": {"L*": 78, "a*": 1, "b*": 1, "C*": 1}, "sunlight_absorbed_by_an_opaque_piece_percent": 45, "daylight_through_a_10_nm_film_percent": 23, "width_of_hyperbolic_range_eV": 0.0, "absorption_of_a_small_sphere_in_water_um2_per_um3": {"400 to 700 nm": 15, "700 to 1350 nm": 5.5}, "mean_interband_ε2_from_800_to_2500_nm": 36}, "ground_state": {"method": "r²SCAN", "program": "dft", "energy_above_hull_meV_per_atom": 91, "magnetic_order": "none"}, "notes_on_the_results": {"notes": ["The free electrons' plasma energy is 2.65 eV (3.1 at 34° from c, 2.7 at 42° from a and 2.1 along b). The plasmon is given for light polarised in the direction in which the crystal conducts best. That polarisation's ε₁ first rises through zero at 0.47 eV, but with an ε₂ of 67 that is too damped to count as a plasmon. The lowest zero that is sharp, or has little loss, is the plasmon at 12.44 eV.", "For light polarised in the direction in which the crystal conducts best, the ε₂ of the transitions between bands is already over 1 at 0.3 eV, the lowest energy that is looked at, so no onset is given. A clear window, in which it stays under 1 just above the plasmon, is looked for only where the plasmon lies under 5 eV.", "At 633 nm, by axis, ε is −1.5 + 28i at 9° from c, 1.9 + 20i nearly perpendicular to the bc plane and 6.5 + 17i along b. Depending on the polarisation, the reflectance runs from 47 to 60%, a contrast of 14 points by the unrounded values.", "The absorption of a small sphere of it in water has no strong, clear peak between 0.5 and 5 eV, but rises to 73 μm² per μm³ by 5 eV. The sphere's plasmon needs ε₁ near −3.5 and a small ε₂.", "From 0.3 eV, the lowest energy that is looked at, to 1.45 eV, ε₁ is negative for one polarisation and positive for another, and that is the widest of several such stretches. But to count as hyperbolic it has to be larger in size than ε₂ in both, and no such range is 0.05 eV wide. Within that stretch it comes nearest at 0.70 eV, where ε is −15 + 49i along a and 17 + 56i perpendicular to the ab plane."]}, "run_times": {"this_property": ["r²SCAN single point with independent-particle optics (8 atoms, 324 k-points, 155 bands, k·p interpolation between the k-points): 3.0 min on 4 vCPUs (AMD EPYC)."]}}